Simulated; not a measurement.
{"material": "amorphous Sc₀.₆Ti₀.₄O₁.₇ on Ge", "family": "amorphous insulators on silicon, germanium and other cubic channels", "design": {"channel": "Ge", "host": "Sc", "guest": "Ti", "share": 0.4, "nitrogen": 0}, "what": "one cell of amorphous Sc₀.₆Ti₀.₄O₁.₇", "formula": "Sc24Ti16O68", "method": "Quenched from the melt with the learned potential PET-MAD, which also gave the vibrations, and relaxed with its cell in r²SCAN (our DFT code). The gap with vibrations is from one snapshot, so its difference from the gap at rest is noisy. A gap is at Γ. It passes over one filled level for every 20 anions, and up to as many empty ones that are spread over fewer than ten atoms. The optical permittivity is from r²SCAN in VASP.", "check_against_measurements": {"summary": "This method failed its check, against internal photoemission from one group on 12 channels and photoemission from seven groups on silicon. Between channels, a change in the insulator's conduction edge over the channel's valence edge was 0.68 eV off (root mean square), where 0.5 was allowed and predicting no change gives 0.70. A change of insulator was 0.69 eV off for electrons, against 0.64, and 0.87 for holes, against 0.92. Without silica, both were about twice as far off as predicting no change. Against internal photoemission, the conduction edges of insulators other than silica lay 0.5 eV too low on silicon, on average, and 0.5 eV too high on germanium. Barriers for holes were 0.7 eV too high on average, and Al₂O₃'s and HfO₂'s on silicon 0.9 to 2.3 eV too high. Nine of the alloy channels weren't compared, SiGe among them. The channel's gap, which the barrier for electrons subtracts, is unchecked, as are the density, the permittivity and the bonds.", "properties": {}}, "caveats": ["By our own rule, a cell is partly crystallised if its cations' strongest Bragg peak is over half a perfect crystal's. Glassy ones have 0.15 to 0.4 of it, and some lie between.", "The hybrid's gaps of these glasses can miss those of real films by about 2 eV either way. Silica's is 9.9 eV against a measured 8.9 (Afanas'ev and Stesmans, 2000)."], "quench_ps": 13.8, "partly_crystallised": false, "density_g_cm3": 3.456, "optical_permittivity_zz": 4.096, "gap_ev": {"r2scan": 3.549, "hse06": 4.762, "dielectric_dependent_pbe0": 5.475, "dielectric_dependent_pbe0_with_vibrations": 5.207}, "cations": {"Sc": {"anions_around": 5.833, "median_bond_angstrom": 2.112}, "Ti": {"anions_around": 5.25, "median_bond_angstrom": 1.93}}, "largest_force_left_ev_angstrom": 0.029, "structure_from_learned_potential": {"lattice_angstrom": [[11.261, 0.0, 0.0], [0.0, 11.261, 0.0], [0.0, 0.0, 11.261]], "sites_fractional": [["O", 0.6286, 0.0513, 0.9872], ["O", 0.6225, 0.8008, 0.9634], ["O", 0.7585, 0.938, 0.1757], ["O", 0.6273, 0.5654, 0.2554], ["O", 0.482, 0.7955, 0.1354], ["O", 0.2244, 0.4596, 0.4305], ["Ti", 0.2385, 0.0507, 0.373], ["Ti", 0.4174, 0.1659, 0.6503], ["Sc", 0.8037, 0.5748, 0.607], ["O", 0.3413, 0.3078, 0.6015], ["Sc", 0.2961, 0.4262, 0.7228], ["O", 0.901, 0.603, 0.8633], ["O", 0.4842, 0.5152, 0.4601], ["Ti", 0.5139, 0.4796, 0.1207], ["Ti", 0.9457, 0.756, 0.8093], ["O", 0.7564, 0.4265, 0.4914], ["Sc", 0.6715, 0.7897, 0.1556], ["Ti", 0.1246, 0.1686, 0.8011], ["O", 0.9391, 0.455, 0.6527], ["O", 0.2152, 0.3536, 0.1694], ["Sc", 0.6232, 0.4106, 0.3694], ["Sc", 0.0667, 0.3494, 0.0637], ["Sc", 0.5679, 0.6883, 0.4103], ["O", 0.4461, 0.4092, 0.2566], ["O", 0.8474, 0.1387, 0.3196], ["O", 0.0048, 0.3697, 0.4439], ["Sc", 0.318, 0.6052, 0.4685], ["O", 0.3075, 0.1418, 0.0754], ["O", 0.1041, 0.1374, 0.4013], ["O", 0.0053, 0.1277, 0.7009], ["Sc", 0.3371, 0.8376, 0.225], ["O", 0.6629, 0.2858, 0.9081], ["O", 0.1568, 0.328, 0.7826], ["O", 0.4724, 0.3322, 0.0492], ["Ti", 0.8554, 0.2582, 0.209], ["O", 0.6322, 0.0431, 0.3978], ["Sc", 0.3828, 0.3575, 0.4267], ["O", 0.3691, 0.6038, 0.646], ["O", 0.5076, 0.1622, 0.206], ["Sc", 0.1537, 0.0516, 0.0494], ["O", 0.173, 0.6911, 0.5288], ["O", 0.544, 0.8411, 0.5447], ["O", 0.0928, 0.1945, 0.962], ["Ti", 0.532, 0.5772, 0.6954], ["Sc", 0.6155, 0.2141, 0.0772], ["Sc", 0.3804, 0.891, 0.5078], ["Sc", 0.8863, 0.9912, 0.7241], ["O", 0.8517, 0.0911, 0.868], ["O", 0.5641, 0.2289, 0.6697], ["O", 0.6404, 0.6521, 0.5744], ["Ti", 0.1979, 0.6554, 0.9823], ["O", 0.8867, 0.8741, 0.8897], ["Sc", 0.0029, 0.0443, 0.275], ["Ti", 0.4599, 0.7345, 0.9756], ["O", 0.652, 0.5067, 0.0192], ["O", 0.3092, 0.2159, 0.3338], ["O", 0.3886, 0.7416, 0.3781], ["O", 0.0256, 0.2237, 0.1997], ["O", 0.1278, 0.5066, 0.9779], ["O", 0.7017, 0.3394, 0.216], ["O", 0.2019, 0.9234, 0.4664], ["O", 0.9345, 0.3567, 0.92], ["Sc", 0.2248, 0.7056, 0.716], ["Sc", 0.8789, 0.3187, 0.5574], ["O", 0.3073, 0.8661, 0.684], ["O", 0.788, 0.2796, 0.7233], ["O", 0.9525, 0.9061, 0.374], ["O", 0.4761, 0.4314, 0.7629], ["O", 0.6875, 0.7872, 0.3373], ["Ti", 0.6271, 0.3421, 0.7614], ["O", 0.4002, 0.0761, 0.5196], ["Sc", 0.8357, 0.9984, 0.0276], ["Ti", 0.3164, 0.972, 0.8037], ["O", 0.6864, 0.5004, 0.7399], ["O", 0.6801, 0.9361, 0.7577], ["Ti", 0.5043, 0.1143, 0.3631], ["O", 0.9205, 0.4156, 0.1651], ["O", 0.4124, 0.8876, 0.9201], ["O", 0.5431, 0.6673, 0.8227], ["O", 0.1754, 0.9943, 0.881], ["Ti", 0.5719, 0.9559, 0.8804], ["O", 0.1885, 0.9871, 0.2311], ["O", 0.3201, 0.6737, 0.8772], ["Sc", 0.1292, 0.3038, 0.3325], ["O", 0.9406, 0.6518, 0.5127], ["Ti", 0.3569, 0.2631, 0.1595], ["O", 0.7971, 0.9199, 0.5602], ["O", 0.7906, 0.7275, 0.7219], ["O", 0.2293, 0.7498, 0.1063], ["O", 0.0033, 0.8491, 0.6792], ["O", 0.4676, 0.0473, 0.7787], ["Sc", 0.7723, 0.9446, 0.3624], ["Sc", 0.7214, 0.6378, 0.9053], ["Ti", 0.825, 0.2463, 0.8817], ["Sc", 0.0324, 0.8137, 0.5029], ["O", 0.4197, 0.5883, 0.0577], ["Sc", 0.7748, 0.5198, 0.1496], ["O", 0.7887, 0.6793, 0.078], ["O", 0.3977, 0.9735, 0.3318], ["O", 0.8065, 0.1892, 0.069], ["O", 0.5361, 0.2667, 0.4295], ["O", 0.9905, 0.0007, 0.1013], ["Ti", 0.6855, 0.8321, 0.6309], ["Sc", 0.0647, 0.5233, 0.5313], ["O", 0.1045, 0.7247, 0.8622], ["Sc", 0.0245, 0.4748, 0.82], ["O", 0.1526, 0.5383, 0.7006], ["O", 0.273, 0.1242, 0.7316]]}, "structure_after_r2scan": {"lattice_angstrom": [[11.46, -0.027, -0.051], [-0.027, 11.434, -0.266], [-0.051, -0.266, 10.759]], "sites_fractional": [["O", 0.6335, 0.0486, 0.9997], ["O", 0.6219, 0.7965, 0.9623], ["O", 0.7662, 0.9342, 0.1808], ["O", 0.6212, 0.5626, 0.2549], ["O", 0.488, 0.7816, 0.1413], ["O", 0.2339, 0.4499, 0.4336], ["Ti", 0.2412, 0.0547, 0.384], ["Ti", 0.4029, 0.1603, 0.6772], ["Sc", 0.8105, 0.5723, 0.604], ["O", 0.3333, 0.2987, 0.6175], ["Sc", 0.3025, 0.4391, 0.7303], ["O", 0.8922, 0.6048, 0.8466], ["O", 0.4886, 0.514, 0.4792], ["Ti", 0.5132, 0.4752, 0.116], ["Ti", 0.941, 0.7614, 0.8032], ["O", 0.7641, 0.4359, 0.4711], ["Sc", 0.6753, 0.7905, 0.1498], ["Ti", 0.1203, 0.1995, 0.7937], ["O", 0.9442, 0.4518, 0.6405], ["O", 0.2222, 0.3429, 0.1576], ["Sc", 0.6197, 0.4091, 0.3663], ["Sc", 0.0679, 0.3481, 0.0557], ["Sc", 0.5677, 0.6879, 0.4012], ["O", 0.4487, 0.4061, 0.2604], ["O", 0.8647, 0.1887, 0.3637], ["O", 0.0084, 0.3853, 0.4139], ["Sc", 0.3189, 0.6005, 0.4625], ["O", 0.3097, 0.1319, 0.0639], ["O", 0.1162, 0.1513, 0.4194], ["O", 0.9796, 0.1597, 0.7056], ["Sc", 0.3457, 0.8317, 0.226], ["O", 0.6981, 0.291, 0.9], ["O", 0.1729, 0.3471, 0.809], ["O", 0.4792, 0.3237, 0.0386], ["Ti", 0.864, 0.2769, 0.2192], ["O", 0.6363, 0.0454, 0.3903], ["Sc", 0.3887, 0.3489, 0.4405], ["O", 0.3638, 0.6037, 0.6471], ["O", 0.5144, 0.1649, 0.2022], ["Sc", 0.1476, 0.0485, 0.0578], ["O", 0.175, 0.6873, 0.5199], ["O", 0.541, 0.8364, 0.5405], ["O", 0.0907, 0.1813, 0.9532], ["Ti", 0.5332, 0.5689, 0.6708], ["Sc", 0.6305, 0.2181, 0.0726], ["Sc", 0.3804, 0.8907, 0.5149], ["Sc", 0.8932, 0.9941, 0.7165], ["O", 0.8284, 0.0908, 0.8583], ["O", 0.5466, 0.2202, 0.6991], ["O", 0.6488, 0.6535, 0.5642], ["Ti", 0.185, 0.6588, 0.9902], ["O", 0.8919, 0.8843, 0.8883], ["Sc", 0.0012, 0.0636, 0.2933], ["Ti", 0.4607, 0.7198, 0.9683], ["O", 0.645, 0.5064, 0.0098], ["O", 0.3187, 0.2131, 0.3329], ["O", 0.3887, 0.7383, 0.3786], ["O", 0.0281, 0.2312, 0.1987], ["O", 0.1153, 0.5159, 0.993], ["O", 0.7032, 0.3477, 0.2084], ["O", 0.2047, 0.9226, 0.4673], ["O", 0.9502, 0.3479, 0.8937], ["Sc", 0.2222, 0.703, 0.7154], ["Sc", 0.8801, 0.3158, 0.5179], ["O", 0.306, 0.8594, 0.689], ["O", 0.773, 0.2825, 0.6796], ["O", 0.9528, 0.9241, 0.3877], ["O", 0.4835, 0.4347, 0.7481], ["O", 0.6926, 0.785, 0.3405], ["Ti", 0.6323, 0.3432, 0.7592], ["O", 0.3993, 0.0746, 0.5332], ["Sc", 0.8329, 0.0071, 0.0313], ["Ti", 0.3056, 0.9616, 0.8239], ["O", 0.6866, 0.5029, 0.7308], ["O", 0.6511, 0.9258, 0.7625], ["Ti", 0.5079, 0.1142, 0.3614], ["O", 0.9172, 0.4179, 0.1482], ["O", 0.4113, 0.8723, 0.9303], ["O", 0.5366, 0.663, 0.8127], ["O", 0.182, 0.9396, 0.9159], ["Ti", 0.5597, 0.9515, 0.8953], ["O", 0.1803, 0.0007, 0.2383], ["O", 0.309, 0.6646, 0.8826], ["Sc", 0.1448, 0.3059, 0.3298], ["O", 0.9453, 0.6557, 0.5128], ["Ti", 0.3646, 0.2541, 0.1497], ["O", 0.7884, 0.9288, 0.571], ["O", 0.7876, 0.735, 0.7216], ["O", 0.2199, 0.7455, 0.1272], ["O", 0.0052, 0.8541, 0.6749], ["O", 0.4487, 0.0494, 0.8091], ["Sc", 0.772, 0.9379, 0.3715], ["Sc", 0.7156, 0.6368, 0.8937], ["Ti", 0.8461, 0.2422, 0.8257], ["Sc", 0.0414, 0.8122, 0.4941], ["O", 0.4195, 0.5795, 0.054], ["Sc", 0.77, 0.5194, 0.1441], ["O", 0.787, 0.6737, 0.0738], ["O", 0.397, 0.9758, 0.3315], ["O", 0.8098, 0.1795, 0.097], ["O", 0.5413, 0.2667, 0.4385], ["O", 0.9857, 0.0104, 0.113], ["Ti", 0.6798, 0.8294, 0.6302], ["Sc", 0.0654, 0.5248, 0.5217], ["O", 0.0926, 0.7105, 0.8568], ["Sc", 0.0234, 0.4904, 0.8157], ["O", 0.1543, 0.5347, 0.6942], ["O", 0.2479, 0.1088, 0.7482]]}, "run_times": ["r²SCAN and HSE06 on the channel's crystal in our DFT code (8 atoms): 44 s on 16 vCPUs (Intel Xeon).", "melt, quench and vibrations of the glass with PET-MAD, 6 runs (108 atoms): 1,281 to 2,616 s each on 4 vCPUs (AMD EPYC, Intel Xeon).", "r²SCAN relaxation of the glass in our DFT code, 6 runs (108 atoms): 129 to 663 s each on 16 vCPUs (AMD EPYC, Intel Xeon).", "levels of the glass in our DFT code, once with HSE06 and twice with dielectric-dependent PBE0, 6 runs (108 atoms): 391 to 522 s each on 16 vCPUs (AMD EPYC, Intel Xeon).", "melt and quench of the insulator on the channel with PET-MAD, 10 runs (231 atoms): 575 to 1,794 s each on 16 vCPUs (AMD EPYC, Intel Xeon).", "r²SCAN relaxation of the stack in our DFT code, 10 runs (231 atoms): 480 to 847 s each on 16 vCPUs (Intel Xeon)."]}